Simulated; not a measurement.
{"formula": "Cs3RbZn2F9", "space_group": "P-3m1", "property": "relaxed structure and formation energy", "method": {"name": "r²SCAN", "program": "dft", "known_error": "On oxides and halides in our tests, it missed measured formation enthalpies by 0.07 eV per atom and volumes by 1% on average. Its competing phases and elements may have used any of our builds. Put on one zero, their energies agreed within 0.13 meV per atom in nine of ten, but about one magnetic run in fifty ended in another state."}, "notes": ["A learned potential took the relaxation's first steps, and DFT finished it. No distortion of lower symmetry was looked for, except any that an order of spins or orbitals brings, so the crystal may be unstable against one.", "The hull is built from a list of measured and predicted phases of these elements, in the same method. Most of those were relaxed by a learned potential and then loosely by DFT, which in a few left the potential's cell as it was.", "The states at the Fermi level are averaged over about 0.1 eV.", "A label such as Cs1 counts that element's sites, in the structure's order.", "The formation energy is relative to bcc Cs, bcc Rb, hcp Zn and F₂ molecules.", "Our list of phases has no other structure of this formula, so none was compared.", "Without a U, r²SCAN can turn an insulating oxide or halide with moments into a metal.", "r²SCAN can give a metal moments that are too large, or that the real one lacks, and can choose the wrong order."], "caution": "Some of these results are doubtful; see the notes after them.", "structure": {"cell": {"a": 6.213, "c": 7.902}, "sites": [["Cs", "1a", 0, 0, 0], ["Cs", "2d", "1/3", "2/3", 0.3331], ["Rb", "1b", 0, 0, 0.5], ["Zn", "2d", "1/3", "2/3", 0.8577], ["F", "3e", 0.5, 0, 0], ["F", "6i", 0.187, 0.813, 0.7151]], "relaxed_in": "r²SCAN", "before_relaxation": {"source": "a calculated one from the Alexandria database", "space_group": "P-3m1", "cell": {"a": 6.333, "c": 8.062}, "sites": [["Cs", "1a", 0, 0, 0], ["Cs", "2d", "1/3", "2/3", 0.3271], ["Rb", "1b", 0, 0, 0.5], ["Zn", "2d", "1/3", "2/3", 0.8544], ["F", "3e", 0.5, 0, 0], ["F", "6i", 0.186, 0.814, 0.7139]]}}, "values": {"formation_energy_eV_per_atom": -2.662, "energy_above_hull_meV_per_atom": 27, "cohesive_energy_eV_per_atom": 3.57, "band_gap_eV": 0.0, "states_at_fermi_level_per_eV_per_atom": 0.3, "unenhanced_sommerfeld_coefficient_mJ_per_K2_per_mol_of_atoms": 0.71, "density_g_per_cm3": 4.94, "volume_Å3_per_atom": 17.61, "magnetic_order": "ferromagnetic", "kind_of_order_is_decided_in_this_method": false, "net_moment_μB_per_formula_unit": 1.0, "dimensions_of_bonding": 3, "is_polar": false, "nearest_neighbours_Å": {"Zn–F": 1.94, "Rb–F": 2.63, "Cs–F": 3.02}, "neighbours": {"Cs1": "12 F (6 at 3.02 and 6 at 3.11 Å) [CsF₁₂ cuboctahedron]", "Cs2": "12 F (6 at 3.14, 3 at 3.18 and 3 at 3.41 Å) [distorted CsF₁₂ cuboctahedron]", "Rb": "6 F at 2.63 Å [RbF₆ octahedron, angles 83 to 97°]", "Zn": "6 F (3 at 1.94 and 3 at 2.12 Å) [ZnF₆ octahedron, angles 88 to 94°]", "F1": "2 Zn at 2.12 Å (180° apart) and 4 Cs (2 at 3.11 and 2 at 3.18 Å)", "F2": "1 Zn at 1.94 Å, 1 Rb at 2.63 Å and 4 Cs (1 at 3.02, 2 at 3.14 and 1 at 3.41 Å)"}, "shortest_distances_of_other_pairs_Å": {"Cs–Zn": 3.76, "Cs–Rb": 3.82}, "lowest_mixture_of_other_formulas": [{"formula": "Cs2ZnF5", "space_group": "P4/mmm", "share_of_atoms": 0.305, "formation_energy_eV_per_atom": -2.551, "structure_is_from": "Alexandria"}, {"formula": "Cs2RbZnF6", "space_group": "Fm-3m", "share_of_atoms": 0.286, "formation_energy_eV_per_atom": -2.629, "structure_is_from": "Alexandria"}, {"formula": "Cs7Zn4F15", "space_group": "P2_1/c", "share_of_atoms": 0.248, "formation_energy_eV_per_atom": -2.836, "structure_is_by_analogy": true}, {"formula": "Rb4Zn3F10", "space_group": "I4/mmm", "share_of_atoms": 0.162, "formation_energy_eV_per_atom": -2.833, "structure_is_from": "Alexandria"}], "energy_above_that_mixture_meV_per_atom": 27}, "notes_on_the_results": {"notes": ["Through its 6 F, Zn shares corners with 3 Zn (Zn–F–Zn 180°). That count leaves out Cs and Rb.", "The magnetic order is undecided, since a rougher run with opposed spins, which are slight within the atomic spheres, ended near or below parallel spins and wasn't followed up.", "Its Fermi level lies about 0.2 eV below a gap of about 5.7 eV, with 1 hole between them for every 15 atoms."]}, "run_times": {"relaxation_and_ground_state": ["The learned potential PET-MAD, first guess at the structure, which DFT may not use (15 atoms): 10 s on 4 vCPUs (Intel Xeon).", "r²SCAN single point, 6 runs (15 atoms): from 9 s (135 k-points, light settings) to 30 s (144 k-points, spin-polarised, light settings) on 4 vCPUs, summing to 1.8 min.", "r²SCAN single point, 6 runs: from 8 s (30 atoms, 72 k-points, spin-polarised, light settings) to 31 s (15 atoms, 448 k-points, spin-polarised) on 16 vCPUs, summing to 1.8 min.", "r²SCAN relaxation (15 atoms, 144 k-points, spin-polarised, 5 steps): 7 s on 16 vCPUs (AMD EPYC).", "r²SCAN single point with band energies, 2 runs (15 atoms, 448 k-points, spin-polarised): 7 s (bands at 7 k-points) and 33 s (bands at 117 k-points) on 16 vCPUs.", "Together these used 49 vCPU-minutes."]}}